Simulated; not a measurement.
{"formula": "C12H12Cl4N2O4", "space_group": "C2/c", "property": "electric field gradients and quadrupole couplings", "method": {"name": "r²SCAN+rVV10", "program": "dft", "known_error": "In our tests on 74 crystals, 83 quadrupole couplings of various elements lay typically 10% from the measured ones, and within 25% four times in five, though small ones can be far off."}, "notes": ["The gradients are for atoms at rest. Vzz is the tensor's principal value of largest size. A coupling is the size of eQVzz/h, for the isotope's tabulated quadrupole moment Q (Stone, IAEA, INDC(NDS)-0833, 2021). A site's number counts its element's sites in the structure's order.", "Our tests had no ²H, and no ¹⁴N in a molecule. Where water or a CH₃, NH₃ or NH₄ group turns, a measured coupling is an average, and can be far smaller.", "The remaining notes are on the crystal's structure and ground state.", "In a crystal of molecules, the gap in r²SCAN+rVV10 was typically 35 to 45% narrower than by G₀W₀ in our tests."], "caution": "Some of these results are doubtful; see the notes after them.", "structure": {"cell": {"a": 22.035, "b": 5.672, "c": 12.281, "beta": 111.19}, "sites": [["C", "8f", 0.0319, 0.057, 0.244], ["C", "8f", 0.0479, 0.0765, 0.6688], ["C", "8f", 0.1127, 0.0851, 0.6552], ["C", "8f", 0.1759, 0.4513, 0.6768], ["C", "8f", 0.1835, 0.2591, 0.8493], ["C", "8f", 0.2293, 0.4728, 0.8757], ["H", "8f", 0.1058, 0.1167, 0.5639], ["H", "8f", 0.138, 0.0829, 0.1828], ["H", "8f", 0.148, 0.2711, 0.8923], ["H", "8f", 0.2105, 0.0935, 0.8737], ["H", "8f", 0.218, 0.3977, 0.4309], ["H", "8f", 0.2197, 0.0793, 0.0865], ["O", "8f", 0.1626, 0.5004, 0.5743], ["O", "8f", 0.2189, 0.419, 0.2636], ["N", "8f", 0.1524, 0.2738, 0.7234], ["Cl", "8f", 0.0095, 0.2715, 0.9178], ["Cl", "8f", 0.0875, 0.2504, 0.3379]], "relaxed_in": "r²SCAN+rVV10", "starting_structure": "a measured one from the Crystallography Open Database"}, "values": {"sites": {"C1": {"Vzz_1e21_V_per_m2": 3.03, "asymmetry": 0.48}, "C2": {"Vzz_1e21_V_per_m2": -2.91, "asymmetry": 0.91}, "C3": {"Vzz_1e21_V_per_m2": 2.9, "asymmetry": 0.82}, "C4": {"Vzz_1e21_V_per_m2": -2.5, "asymmetry": 0.65}, "C5": {"Vzz_1e21_V_per_m2": 3.01, "asymmetry": 0.42}, "C6": {"Vzz_1e21_V_per_m2": 4.7, "asymmetry": 0.29}, "H1": {"Vzz_1e21_V_per_m2": 2.64, "asymmetry": 0.05, "isotope": "2H", "quadrupole_coupling_size_MHz": 0.182, "highest_NQR_line_MHz": 0.139}, "H2": {"Vzz_1e21_V_per_m2": 2.62, "asymmetry": 0.06, "isotope": "2H", "quadrupole_coupling_size_MHz": 0.181, "highest_NQR_line_MHz": 0.138}, "H3": {"Vzz_1e21_V_per_m2": 2.64, "asymmetry": 0.04, "isotope": "2H", "quadrupole_coupling_size_MHz": 0.182, "highest_NQR_line_MHz": 0.138}, "H4": {"Vzz_1e21_V_per_m2": 2.65, "asymmetry": 0.06, "isotope": "2H", "quadrupole_coupling_size_MHz": 0.183, "highest_NQR_line_MHz": 0.14}, "H5": {"Vzz_1e21_V_per_m2": 2.71, "asymmetry": 0.06, "isotope": "2H", "quadrupole_coupling_size_MHz": 0.187, "highest_NQR_line_MHz": 0.143}, "H6": {"Vzz_1e21_V_per_m2": 2.68, "asymmetry": 0.09, "isotope": "2H", "quadrupole_coupling_size_MHz": 0.185, "highest_NQR_line_MHz": 0.143}, "O1": {"Vzz_1e21_V_per_m2": -12.2, "asymmetry": 0.61, "isotope": "17O", "quadrupole_coupling_size_MHz": 7.58, "highest_NQR_line_MHz": 2.14}, "O2": {"Vzz_1e21_V_per_m2": 16.1, "asymmetry": 0.76, "isotope": "17O", "quadrupole_coupling_size_MHz": 9.94, "highest_NQR_line_MHz": 2.73}, "N": {"Vzz_1e21_V_per_m2": -10.4, "asymmetry": 0.05, "isotope": "14N", "quadrupole_coupling_size_MHz": 5.15, "highest_NQR_line_MHz": 3.93}, "Cl1": {"Vzz_1e21_V_per_m2": 35.7, "asymmetry": 0.16, "Vzz_axis": "towards a neighbouring C", "isotope": "35Cl", "quadrupole_coupling_size_MHz": 70.6, "highest_NQR_line_MHz": 35.4}, "Cl2": {"Vzz_1e21_V_per_m2": 36.2, "asymmetry": 0.12, "Vzz_axis": "towards a neighbouring C", "isotope": "35Cl", "quadrupole_coupling_size_MHz": 71.6, "highest_NQR_line_MHz": 35.9}}}, "ground_state": {"method": "r²SCAN+rVV10", "program": "dft", "energy_above_hull_meV_per_atom": 303, "magnetic_order": "none"}, "notes_on_the_results": {"notes": ["By Löwdin's projections, Cl1's p orbital along the axis of Vzz holds 1.25 electrons, and the two across it 1.93 each on average; Cl2's p orbital along the axis of Vzz holds 1.25 electrons, and the two across it 1.93 each on average. These counts move charge from anions to cations, so they compare only between sites with like neighbours, and to about 0.03 electron. In our tests such counts followed large changes of a gradient, but not always those of about 10%.", "Where the asymmetry is near 1, Vzz's sign and axis say little.", "The remaining notes are on the crystal's structure and ground state.", "Its volume ends 6% smaller than in the measured structure from which it began. The calculation leaves out thermal and zero-point expansion."]}, "run_times": {"this_property": ["r²SCAN+rVV10 single point with electric field gradients (68 atoms, 60 k-points): 15 s on 16 vCPUs (AMD EPYC).", "r²SCAN+rVV10 single point (68 atoms, 60 k-points): 21 s on 16 vCPUs (AMD EPYC).", "Together these used 9.6 vCPU-minutes."]}}